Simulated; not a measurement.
{"material": "amorphous Si₆₉Zr₁₆Al₁₅ oxide", "nominal_atomic_percent": {"Al": 5.13, "O": 65.81, "Si": 23.59, "Zr": 5.47}, "how_its_cells_were_made": "The learned potential PET-MAD-S 1.6 cooled 6 melts of about 100 atoms (starting temperature 4000 to 4500 K) at 87 to 98 K/ps, with its pressure corrected to DFT's, to 45% of their starting temperature, and then to 300 K in a few ps. VASP, in r²SCAN+rVV10 without spin, then relaxed each glass's atoms and volume at 0 K. Springs kept the hot anions from pairing. So fast a quench leaves more disorder than a real glass has, and the composition may really crystallise or unmix.", "cell": "Number 5 of 6. One cell's values scatter about the glass's.", "atoms_in_the_cell": {"Al": 6, "O": 65, "Si": 23, "Zr": 5}, "structure": {"method": "A learned potential's quench, last relaxed in r²SCAN+rVV10 by our DFT code.", "cubic_cell_side_angstrom": 10.696, "positions_angstrom": {"Al": [[2.89, 10.62, 5.28], [2.78, 9.83, 1.84], [10.17, 0.33, 9.79], [5.22, 4.33, 8.46], [0.25, 9.56, 7.18], [5.77, 1.42, 0.03]], "O": [[4.08, 8.9, 1.22], [8.33, 7.02, 9.37], [1.75, 6.07, 5.82], [2.7, 7.48, 9.91], [0.14, 7.53, 10.03], [9.79, 2.95, 5.02], [4.9, 7.54, 5.05], [9.82, 6.3, 5.27], [1.08, 2.41, 3.04], [10.02, 2.1, 9.69], [0.76, 7.71, 3.95], [3.59, 3.39, 2.65], [9.36, 9.54, 9.32], [5.63, 9.78, 3.64], [3.54, 7.05, 7.47], [9.35, 9.78, 6.56], [10.57, 10.21, 3.34], [4.4, 9.99, 5.91], [1.52, 3.29, 5.36], [8.59, 2.32, 7.41], [2.7, 1.3, 6.71], [6.08, 2.85, 8.07], [3.97, 3.75, 5.95], [7.32, 3.63, 5.6], [9.01, 8.15, 0.92], [0.5, 4.94, 3.7], [0.56, 4.86, 9.53], [8.32, 7.54, 3.38], [5.18, 0.42, 9.43], [8.62, 4.33, 9.93], [7.1, 0.29, 7.66], [9.12, 1.8, 2.66], [2.5, 9.71, 3.66], [3.16, 1.53, 4.38], [9.91, 0.37, 0.83], [0.69, 0.22, 8.34], [2.84, 0.88, 1.78], [7.31, 6.26, 5.41], [8.35, 4.96, 3.38], [3.14, 9.51, 8.31], [1.37, 6.11, 1.08], [2.59, 1.73, 9.41], [3.58, 4.15, 8.9], [6.52, 8.49, 1.56], [8.15, 5.08, 7.66], [5.58, 8.22, 9.33], [4.26, 5.75, 1.25], [7.46, 1.68, 9.97], [6.17, 5.39, 9.54], [2.19, 3.63, 0.44], [0.84, 2.75, 7.67], [1.04, 8.14, 7.72], [7.25, 6.13, 1.37], [5.74, 4.78, 3.14], [4.67, 2.73, 0.09], [7.95, 0.97, 5.3], [1.46, 8.87, 1.2], [7.27, 3.45, 1.43], [6.82, 9.21, 5.93], [10.41, 4.0, 1.19], [8.09, 10.1, 2.66], [6.02, 0.52, 1.46], [5.59, 5.28, 6.97], [1.21, 9.91, 5.63], [3.38, 5.7, 3.79]], "Si": [[2.93, 2.64, 5.66], [7.06, 5.02, 6.39], [0.44, 3.4, 4.18], [5.43, 9.02, 5.05], [1.42, 7.53, 0.3], [1.73, 1.5, 8.09], [0.95, 4.68, 0.41], [2.67, 2.09, 2.78], [0.66, 6.24, 4.69], [7.12, 4.75, 2.32], [8.5, 6.26, 4.35], [7.85, 7.57, 1.84], [9.45, 0.25, 2.4], [3.29, 3.08, 10.07], [7.74, 5.51, 9.27], [9.35, 8.09, 10.03], [4.17, 4.93, 2.65], [7.24, 1.81, 8.35], [0.96, 9.29, 4.08], [6.51, 10.0, 2.31], [2.54, 7.99, 8.28], [7.9, 10.37, 6.32], [8.43, 2.46, 5.71]], "Zr": [[10.06, 3.76, 8.48], [3.78, 5.93, 5.76], [4.84, 7.43, 0.3], [5.11, 9.72, 8.19], [9.01, 2.67, 0.81]]}}, "density": {"method": "The volume that VASP's r²SCAN+rVV10 gave after the learned potential's quench.", "known_error": "It was 4% from the measured density (root mean square) in 45 oxide glasses and dense films.", "g_per_cm3": 3.13}, "thermal_conductivity": {"method": "Calculated by the harmonic theory of Allen and Feldman, in r²SCAN+rVV10 without spin, by our plane-wave PAW DFT code. That relaxed the cell's atoms again at its volume, to 0.003 eV/Å, and found its force constants by perturbation theory, at 500 eV and Γ. They were interpolated to 4×4×4 wavevectors, with the long-ranged forces of the Born charges. A mode's diffusivity sums its couplings to the others by the heat flux, and we gave that sum's delta function a Gaussian's standard deviation of 1.5 meV, which is four spacings of the lower half of the modes. The modes have Bose–Einstein statistics, and the structure is frozen at every temperature. Anharmonicity, the long free paths of sound waves, any electrons' heat and a film's interfaces are left out.", "known_error": "It usually reads low, and it failed its check on films. For about 55 bulk oxide glasses at room temperature, it gave a median 0.8 of the measured value, and 0.65 to 1.1 for eight in ten. About a quarter of those were measured as diffusivities, which we multiplied by our own heat capacities. For 19 oxide and nitride films the median was 0.8 too, but that range was 0.5 to 1.6, and it predicted the changes between one laboratory's films no better than assuming none. In–Zn and In–Ga–Zn oxides read 0.45 to 0.75, and no oxide of Hf or Zr could be checked. Other temperatures are nearly unchecked, and the cold values can be much lower still, as Si₃N₄'s was at 100 K.", "at_300_k_w_per_m_k": 0.95, "along_x_y_and_z_at_300_k_w_per_m_k": [0.989, 0.934, 0.925], "by_temperature_w_per_m_k": {"100 K": 0.454, "150 K": 0.645, "200 K": 0.779, "250 K": 0.877, "300 K": 0.95, "400 K": 1.05, "500 K": 1.11, "600 K": 1.15}}, "dielectric_response": {"method": "Perturbation theory in r²SCAN+rVV10 by our DFT code, on a shifted 2×2×2 mesh, with the ions' part from the harmonic modes at Γ. One soft mode can dominate that part in a cell.", "known_error": "These weren't themselves checked against measurements. In 356 oxide cells both constants were a median 2% above those of a method in VASP, whose static constant erred by about 25% against measured oxides. That one was 1.6 to 1.8 times too high for five of nine films with much La or Zr, and only 0.4 to 0.6 of the four highest measured constants, those of Nb₂O₅, SrTa₂O₆, LaLuO₃ and a bismuth borate.", "electronic_dielectric_constant": 2.76, "static_dielectric_constant": 7.2, "mean_born_charges_e": {"Al": 2.9, "O": -1.79, "Si": 3.34, "Zr": 4.45}}, "run_times": ["r²SCAN+rVV10 relaxation, perturbation theory with a field and Allen–Feldman sums in our DFT code (99 atoms): 369 s on 16 vCPUs (AMD EPYC)."]}